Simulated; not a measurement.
{"material": "amorphous SiO₂/largely crystalline HfO₂ with an oxide layer of 75% Lu and 25% Nb", "family": "dipole layers between amorphous silica and largely crystalline hafnia", "design": {"dopant": "Lu", "codopant": "Nb", "share": 25}, "added_cations_1e14_per_cm2": {"Lu": 5.44, "Nb": 1.81}, "method": "Learned potentials made this structure. NEP89 quenched the two films, and PET-MAD relaxed them, and then, with every mass set to 25 u, melted the middle of the stack at 5000 K, held it at 3200 K for 4.5 ps, cooled it to 1400 K in 9 ps and then to 100 K, and relaxed it. r²SCAN at 500 eV (PAW, Γ point, dipole correction) then relaxed it for up to 12 steps, towards 0.12 eV/Å. Atoms tagged 0 stayed where the potentials put them, and those tagged 2 moved as one body. The undoped stacks' and crystalline oxides' values were calculated beforehand in the DFT code, with the same PAW files. A threshold shift is the vacuum step of a blank, which is the same stack with a layer of HfO₂, less this stack's.", "check_against_measurements": "This method missed its check: for six elements, differences between mean shifts were 0.32 V off, where 0.25 was allowed and predicting no change gives 0.44. That supports a large change's direction, and not its size. The other quantities are unchecked. No measured shift was compared for Lu. No measured shift was compared for Nb.", "limits": "There is no silicon channel, gate metal or fixed charge, and the layer was put at the interface by hand. The potentials have no explicit long-range electrostatics. PET-MAD's energies favour large dipoles more than r²SCAN's do, so it probably exaggerates differences between layers. The slab's free faces can set its gap. The melt's height is fixed by an assumed volume for each oxide, which the added thickness mostly repeats.", "note": "This is one small glass. Its step scatters from glass to glass by 0.6 to 1.2 V, depending on the layer, so only the mean of many is a prediction. A state's shares are as the DFT code divides it among the atoms, and another division would give other shares.", "zero_of_the_shifts": "The blank only adds HfO₂ to HfO₂, which should shift nothing, yet its vacuum step lies 0.26 ± 0.05 V from that of the stack with no layer, for an unknown cause. So the zero of these shifts is unsure by about that much, and those from the blank were mostly more negative than the measured ones. This layer's mean shift is negative from the blank and positive from the stack with no layer, so the calculation doesn't show which way it moves a threshold.", "threshold_shift_of_all_cells_V": {"mean": -0.088, "standard_error": 0.078, "cells": 126, "mean_from_the_stack_with_no_layer": 0.186}, "r2SCAN": {"vacuum_step_hafnia_less_silica_eV": -1.519, "slab_gap_eV": 3.579, "highest_filled_state_shares": {"O": 0.88, "Si": 0.01, "Hf": 0.03, "Lu": 0.08, "Nb": 0.0}, "lowest_empty_state_shares": {"O": 0.43, "Si": 0.0, "Hf": 0.57, "Lu": 0.0, "Nb": 0.0}, "threshold_shift_V": -0.343, "largest_force_left_eV_per_angstrom": 0.096, "dopants": {"Lu": {"effective_coordination_number": 4.85, "oxygen_bond_angstrom": 2.189, "share_of_its_oxygens_on_Si": 0.32, "share_of_its_oxygens_on_Hf": 0.41}, "Nb": {"effective_coordination_number": 4.23, "oxygen_bond_angstrom": 1.912, "share_of_its_oxygens_on_Si": 0.1, "share_of_its_oxygens_on_Hf": 0.5}}, "Si_O_Si_bridges": 45, "oxygens_on_one_Si": 6, "O_O_bonds": 0}, "structure_from_the_learned_potentials": {"cell_angstrom": [10.5, 10.5, 29.0], "elements": "O O O O Si O Si O O O O O Si O O Si Si Si O Si Si O O O Si O Si O O Si O O O Si O O O O O Si Si O O Si O O O O O Si Si O O O O O O Si Si O Si O O O Si Si O O Si O O Si O Hf Hf O O O O O O O O O O O O Hf O O Hf Hf O O O Hf Hf O O Hf O Hf Hf O Hf Hf Hf Hf O O Hf O Hf O O O O O O O O O O Hf O O O O Hf Hf Hf Hf O O O O Hf O Hf O O Hf O O O O O O O O O Lu Lu Lu O Lu O Nb O O O Nb O Lu Lu O", "tags": "0100111100100001010001101111000100100000111011001000101111110001101011012121122222111221122212221112111211211122221211112111212221121222222121111111111111111111111111", "positions_angstrom": [[7.958, 3.794, 7.538], [6.177, 8.486, 9.912], [5.118, 6.359, 5.238], [9.864, 5.05, 5.987], [2.868, 9.736, 9.44], [0.779, 2.848, 9.665], [3.467, 4.244, 10.911], [6.491, 10.016, 11.971], [9.252, 0.925, 7.69], [0.346, 1.408, 5.556], [4.688, 3.312, 11.529], [6.62, 9.999, 7.552], [1.799, 3.466, 8.5], [5.679, 4.941, 7.327], [5.818, 0.955, 5.379], [1.33, 8.162, 11.558], [1.825, 1.175, 6.234], [6.187, 8.465, 11.55], [1.164, 7.209, 6.445], [4.845, 2.131, 5.93], [5.746, 4.946, 5.694], [6.381, 3.607, 9.592], [6.871, 2.15, 11.766], [1.703, 10.051, 6.24], [0.943, 1.348, 10.284], [4.732, 8.055, 12.146], [8.137, 6.112, 11.706], [7.061, 4.838, 11.754], [5.318, 7.782, 7.568], [0.31, 5.913, 7.019], [3.46, 8.271, 5.893], [2.252, 3.894, 11.898], [8.858, 8.914, 8.718], [5.643, 9.071, 8.501], [2.587, 8.915, 10.793], [2.117, 8.838, 8.318], [7.311, 4.863, 5.229], [4.976, 3.59, 5.178], [1.847, 2.175, 7.522], [2.095, 8.552, 6.72], [9.492, 7.486, 9.354], [0.703, 9.002, 12.732], [7.713, 0.544, 9.826], [9.296, 1.217, 6.06], [3.024, 0.064, 14.498], [3.136, 3.898, 9.34], [4.357, 10.012, 8.819], [9.771, 6.56, 8.044], [8.436, 6.561, 10.152], [6.4, 3.652, 8.011], [5.002, 7.804, 5.968], [8.697, 2.614, 5.484], [0.279, 7.723, 10.353], [8.28, 0.032, 5.51], [10.345, 0.269, 9.845], [8.898, 0.616, 12.104], [4.063, 5.742, 11.096], [8.996, 0.012, 8.983], [7.463, 0.697, 11.425], [2.167, 6.911, 12.327], [6.719, 10.214, 5.915], [3.318, 1.574, 5.656], [5.481, 2.404, 7.44], [0.924, 1.397, 11.935], [10.024, 1.435, 12.891], [8.514, 4.124, 6.042], [2.38, 0.752, 9.814], [6.064, 8.851, 5.29], [6.3, 3.537, 11.193], [7.265, 7.437, 12.182], [1.253, 4.799, 7.751], [3.821, 6.729, 12.382], [6.199, 2.508, 21.998], [8.515, 9.659, 19.715], [7.664, 2.506, 23.391], [4.484, 2.54, 14.714], [9.931, 4.154, 20.02], [0.946, 6.009, 22.002], [0.946, 9.513, 21.998], [0.949, 2.512, 22.008], [8.922, 9.522, 21.801], [3.71, 7.762, 23.757], [7.379, 0.864, 19.939], [2.17, 7.835, 19.923], [3.099, 4.843, 16.074], [6.516, 4.254, 23.82], [3.673, 9.523, 21.802], [0.729, 0.675, 18.39], [4.625, 9.489, 18.198], [3.708, 4.26, 23.768], [5.086, 7.757, 22.292], [7.669, 6.006, 23.39], [1.027, 1.029, 16.433], [1.271, 7.761, 23.81], [8.924, 2.51, 21.809], [5.08, 0.759, 22.29], [5.859, 4.32, 18.409], [4.259, 6.125, 13.831], [7.128, 9.54, 18.218], [10.33, 0.762, 22.293], [4.714, 0.818, 20.114], [6.04, 7.761, 18.357], [3.269, 9.506, 19.697], [6.522, 7.757, 23.816], [3.296, 6.13, 19.679], [5.905, 0.711, 18.464], [7.669, 9.51, 23.387], [3.21, 2.594, 19.728], [9.966, 0.839, 20.197], [2.194, 0.72, 19.883], [2.418, 6.009, 23.387], [6.196, 9.508, 22.002], [2.417, 2.51, 23.396], [8.956, 4.261, 23.764], [2.208, 4.424, 19.964], [1.265, 0.759, 23.82], [9.489, 1.874, 17.92], [0.382, 3.99, 16.55], [7.817, 7.775, 19.976], [6.833, 2.504, 17.906], [8.956, 0.758, 23.766], [7.088, 6.012, 18.232], [4.726, 4.272, 20.122], [8.465, 5.867, 19.712], [6.513, 0.759, 23.816], [9.993, 6.347, 18.564], [3.707, 0.762, 23.764], [1.268, 4.263, 23.822], [10.334, 7.762, 22.289], [8.599, 2.441, 19.621], [0.876, 7.865, 17.789], [10.332, 4.258, 22.296], [5.548, 7.752, 16.347], [8.923, 6.012, 21.805], [8.961, 7.763, 23.758], [3.676, 6.007, 21.804], [2.418, 9.514, 23.386], [3.674, 2.514, 21.81], [5.081, 4.255, 22.296], [1.952, 6.12, 18.06], [6.197, 6.005, 22.005], [0.729, 4.584, 18.427], [4.851, 7.737, 20.112], [2.108, 9.557, 17.876], [5.55, 0.705, 16.414], [4.267, 2.634, 18.002], [0.306, 8.189, 16.027], [10.183, 0.688, 14.294], [9.727, 2.978, 13.227], [7.657, 2.392, 15.135], [1.623, 2.635, 18.398], [0.616, 4.528, 13.116], [9.815, 2.302, 15.757], [4.165, 9.514, 16.061], [1.672, 2.945, 14.336], [1.045, 9.639, 14.713], [3.011, 7.662, 15.804], [6.017, 2.548, 15.834], [4.566, 6.075, 18.073], [10.122, 9.308, 18.63], [5.792, 4.399, 16.322], [4.18, 6.247, 15.786], [7.4, 4.11, 19.82], [3.068, 1.913, 13.27], [2.473, 2.824, 16.297], [9.488, 5.754, 12.478]]}, "structure_after_r2SCAN": {"cell_angstrom": [10.5, 10.5, 29.0], "elements": "O O O O Si O Si O O O O O Si O O Si Si Si O Si Si O O O Si O Si O O Si O O O Si O O O O O Si Si O O Si O O O O O Si Si O O O O O O Si Si O Si O O O Si Si O O Si O O Si O Hf Hf O O O O O O O O O O O O Hf O O Hf Hf O O O Hf Hf O O Hf O Hf Hf O Hf Hf Hf Hf O O Hf O Hf O O O O O O O O O O Hf O O O O Hf Hf Hf Hf O O O O Hf O Hf O O Hf O O O O O O O O O Lu Lu Lu O Lu O Nb O O O Nb O Lu Lu O", "tags": "0100111100100001010001101111000100100000111011001000101111110001101011012121122222111221122212221112111211211122221211112111212221121222222121111111111111111111111111", "positions_angstrom": [[7.958, 3.794, 7.538], [6.199, 8.534, 9.91], [5.118, 6.359, 5.238], [9.864, 5.05, 5.987], [2.857, 9.771, 9.419], [0.763, 2.87, 9.636], [3.438, 4.435, 10.806], [6.52, 10.089, 11.98], [9.252, 0.925, 7.69], [0.346, 1.408, 5.556], [4.622, 3.51, 11.498], [6.62, 9.999, 7.552], [1.799, 3.466, 8.5], [5.679, 4.941, 7.327], [5.818, 0.955, 5.379], [1.244, 8.261, 11.512], [1.825, 1.175, 6.234], [6.139, 8.566, 11.536], [1.164, 7.209, 6.445], [4.845, 2.131, 5.93], [5.746, 4.946, 5.694], [6.368, 3.652, 9.588], [6.725, 2.19, 11.733], [1.703, 10.051, 6.24], [0.939, 1.376, 10.26], [4.638, 8.25, 12.068], [8.037, 6.21, 11.703], [7.016, 4.901, 11.763], [5.318, 7.782, 7.568], [0.31, 5.913, 7.019], [3.46, 8.271, 5.893], [2.182, 4.135, 11.747], [8.858, 8.914, 8.718], [5.643, 9.071, 8.501], [2.52, 8.979, 10.771], [2.117, 8.838, 8.318], [7.311, 4.863, 5.229], [4.976, 3.59, 5.178], [1.847, 2.175, 7.522], [2.095, 8.552, 6.72], [9.451, 7.484, 9.342], [0.609, 9.139, 12.649], [7.707, 0.576, 9.806], [9.296, 1.217, 6.06], [2.958, 0.522, 14.288], [3.158, 3.941, 9.274], [4.357, 10.012, 8.819], [9.771, 6.56, 8.044], [8.36, 6.604, 10.142], [6.4, 3.652, 8.011], [5.002, 7.804, 5.968], [8.697, 2.614, 5.484], [0.234, 7.724, 10.333], [8.28, 0.032, 5.51], [10.35, 0.274, 9.845], [8.884, 0.844, 12.041], [4.003, 5.949, 10.965], [8.994, 0.014, 8.985], [7.438, 0.793, 11.393], [2.078, 7.014, 12.284], [6.719, 10.214, 5.915], [3.318, 1.574, 5.656], [5.481, 2.404, 7.44], [0.927, 1.528, 11.897], [10.008, 1.694, 12.801], [8.514, 4.124, 6.042], [2.376, 0.793, 9.772], [6.064, 8.851, 5.29], [6.248, 3.62, 11.182], [7.14, 7.495, 12.194], [1.253, 4.799, 7.751], [3.748, 6.902, 12.283], [5.814, 3.158, 21.804], [8.128, 10.318, 19.53], [7.278, 3.155, 23.197], [4.344, 3.115, 14.559], [9.581, 4.773, 19.799], [0.56, 6.658, 21.808], [0.561, 10.162, 21.804], [0.563, 3.161, 21.814], [8.536, 10.171, 21.606], [3.324, 8.412, 23.563], [7.007, 1.536, 19.726], [1.81, 8.446, 19.79], [2.805, 5.462, 15.947], [6.131, 4.903, 23.626], [3.288, 10.172, 21.608], [0.418, 1.282, 18.24], [4.266, 10.136, 17.891], [3.323, 4.91, 23.574], [4.7, 8.406, 22.098], [7.283, 6.655, 23.196], [0.892, 1.653, 16.343], [0.886, 8.411, 23.616], [8.539, 3.159, 21.615], [4.694, 1.408, 22.096], [5.538, 4.958, 18.244], [4.199, 6.322, 13.718], [6.758, 10.185, 18.038], [9.945, 1.411, 22.099], [4.355, 1.418, 19.924], [5.74, 8.388, 18.205], [2.939, 10.125, 19.475], [6.136, 8.406, 23.622], [2.934, 6.762, 19.484], [5.544, 1.378, 18.263], [7.283, 10.16, 23.193], [2.863, 3.216, 19.563], [9.592, 1.487, 20.008], [1.853, 1.35, 19.738], [2.033, 6.658, 23.193], [5.81, 10.157, 21.808], [2.031, 3.159, 23.202], [8.57, 4.91, 23.57], [1.848, 5.072, 19.777], [0.879, 1.408, 23.625], [9.184, 2.48, 17.692], [0.161, 4.547, 16.311], [7.448, 8.408, 19.761], [6.549, 3.17, 17.71], [8.57, 1.407, 23.571], [6.756, 6.624, 18.067], [4.364, 4.908, 19.927], [8.117, 6.48, 19.533], [6.128, 1.408, 23.622], [9.64, 6.937, 18.384], [3.321, 1.411, 23.57], [0.882, 4.912, 23.628], [9.948, 8.411, 22.094], [8.271, 3.078, 19.387], [0.479, 8.467, 17.726], [9.947, 4.908, 22.102], [5.406, 8.257, 16.172], [8.538, 6.661, 21.61], [8.575, 8.412, 23.564], [3.29, 6.656, 21.61], [2.032, 10.163, 23.192], [3.288, 3.163, 21.616], [4.695, 4.904, 22.101], [1.619, 6.755, 17.868], [5.812, 6.654, 21.811], [0.412, 5.192, 18.2], [4.483, 8.415, 19.906], [1.69, 10.132, 17.823], [5.44, 1.339, 16.185], [3.983, 3.17, 17.849], [0.107, 8.652, 15.902], [10.144, 1.006, 14.232], [9.718, 3.254, 13.022], [7.513, 3.071, 14.935], [1.306, 3.274, 18.258], [0.605, 4.883, 13.024], [9.681, 2.797, 15.537], [4.265, 10.058, 15.696], [1.567, 3.357, 14.215], [1.052, 9.909, 14.554], [2.939, 8.287, 15.35], [5.879, 3.199, 15.653], [4.245, 6.708, 17.888], [9.703, 9.953, 18.438], [5.502, 5.042, 16.155], [3.994, 6.767, 15.623], [7.045, 4.734, 19.665], [2.995, 2.335, 13.141], [2.291, 3.381, 16.186], [9.385, 5.997, 12.511]]}, "run_times": ["melt and quench of 2 cells with the learned potential PET-MAD, 64 runs (166 atoms): 3,004 to 6,030 s each on 4 vCPUs (AMD EPYC).", "r²SCAN relaxation, 127 runs (166 atoms): 113 to 1,209 s each on 16 vCPUs (AMD EPYC, Intel Xeon).", "HSE06 single point, 4 runs (166 atoms): 428 to 587 s each on 16 vCPUs (AMD EPYC)."]}